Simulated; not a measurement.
{"series": "The size of Sn on a site of Si in metals", "what_changes": "the host", "about": "These values are gathered from the members' own records, and the series may have further members that aren't given here. A pair of members is compared in the methods that have both. The methods disagree on it if two put it in opposite orders, each by more than any stated margin, and it's otherwise too close to tell if one is within that margin. Signs are counted likewise. A percentage is null where the mean size is within the margin. Agreement between methods doesn't show that they're right.", "quantities": [{"quantity": "the relaxation volume, in Å³", "methods_and_checks": ["Plane-wave PAW DFT, from supercells' stresses, with each method on its own lattice. On about 4×4×4 k-points the main method (PBEsol, or RPBE in Fe, Co and Ni) missed 63 measured volumes of solutes and vacancies in elemental metals by just over 25% of their mean size on average, with every clear sign right, which narrowly fails a mark that was set beforehand. It was worst in iron and for both vacancies that were checked, whose contractions came out about twice the measured ones. No compound was checked. The series' departures from straight lines depend on the k-mesh, and are unsure."], "members": [{"member": "B20 CoSi", "PBEsol": 9.5, "r²SCAN": 9.9, "RPBE": 10.7}, {"member": "C11b MoSi2", "PBEsol": 9.0, "r²SCAN": 9.4, "RPBE": 9.9}, {"member": "C54 TiSi2", "PBEsol": 10.0, "r²SCAN": 10.6, "RPBE": 11.2}, {"member": "fluorite-type CoSi2", "PBEsol": 9.9, "r²SCAN": 10.2, "RPBE": 11.0}, {"member": "fluorite-type NiSi2", "PBEsol": 10.8, "r²SCAN": 11.3, "RPBE": 12.1}, {"member": "orthorhombic NiSi", "PBEsol": 9.4, "r²SCAN": 9.8, "RPBE": 10.6}], "agreement": {"margin": 0.7, "all methods": {"on_each_member's_sign": {"agree": 6, "disagree": 0}, "on_each_pair's_order": {"agree": 6, "disagree": 0, "too_close_to_tell": 9}}, "r²SCAN against PBEsol": {"on_each_member's_sign": {"agree": 6, "disagree": 0}, "on_each_pair's_order": {"agree": 6, "disagree": 0, "too_close_to_tell": 9}, "mean_difference": 0.433, "mean_absolute_difference_as_percent_of_the_mean_size": 4.4, "mean_absolute_difference_in_changes_between_members_as_percent_of_their_mean_size": 16.1}, "RPBE against PBEsol": {"on_each_member's_sign": {"agree": 6, "disagree": 0}, "on_each_pair's_order": {"agree": 7, "disagree": 0, "too_close_to_tell": 8}, "mean_difference": 1.15, "mean_absolute_difference_as_percent_of_the_mean_size": 11.8, "mean_absolute_difference_in_changes_between_members_as_percent_of_their_mean_size": 20.5}}}]}